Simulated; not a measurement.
{"what": "The passage of one Bi atom through monolayer 1H-MoSe₂ with no defect.", "series": ["Metals through monolayer 1H-MoSe₂ with no defect (the metal changes)", "Bi through openings in monolayer 1H-MoSe₂ (the opening changes)", "Bi through sheets with no defect (the sheet changes)"], "method": "Plane-wave PAW DFT in our DFT code, with a smooth cutoff about 450 eV, Gaussian smearing of 0.01 eV, a dipole correction and a search for lower electronic states at each minimum and top. Structures, and every value that names no other method, are from r²SCAN+rVV10 on Γ alone, at its own lattice constant. The values of HSE06+rVV10, rev-vdW-DF2, RPBE are single points at those structures, and not their own minima or saddles. HSE06's rVV10 has our DFT code's own fitted damping. RPBE has no dispersion. Each value under energies includes the change that r²SCAN+rVV10 gave on a Γ-centred 3×3 k-mesh. The periodic cell is neutral, with one guest, and the sheet free-standing, with no substrate, metal film or field. Energies are static, with no zero-point or thermal terms, and with collinear spin and no spin–orbit coupling.", "search": "The learned potential PET-MAD-S 1.6 proposed the structures: it dropped the atom on up to ten spots of each face (or of one, where they're alike) and put it at 16 random places in the sheet, all within 2.5 Å of the cell's middle, and relaxed 9 ways through, of which 2 had their minima relaxed in DFT. The minima and tops given here were then relaxed in r²SCAN+rVV10, with every atom free and the cell fixed, the tops by a climbing elastic band. The atom was also dropped on any of the usual sites that those lacked in r²SCAN+rVV10 itself. The path is the lowest over all those hops, which may be joined through copies by symmetry. Hops that looked far lower than the highest weren't climbed. No path was tried on which the atom stays behind in place of one of the sheet's, so a lower route may exist. The landings and the path were chosen on the coarser k-mesh. In choosing the deepest minimum, one more within 0.15 eV of the lowest was also compared on the finer one.", "lab_check": "The barriers are unchecked, as we found no measured one for a metal's passage through a known opening. Against related measurements, mostly on supported sheets or bulk crystals, r²SCAN+rVV10 missed two of our marks. Taking a top under the free atom's energy plus 0.3 eV as passable, it gave 4 of 5 reported outcomes (3 of them inferred with DFT's help), but not the only one that was blocked, Au at bilayer silica. For K on graphene it gave a binding 46% (0.46 eV) stronger, and a height just over 7% lower, than those on graphite, against marks of 25% and 7%. It met our marks on 6 bond lengths in graphene's holes (1.2% off on average; 4 are EXAFS fits of N-doped carbon powders) and on adatoms' sites and magnetism (5 of 6 right, but not Co's site).", "known_errors": "The search can miss a lower path or minimum. A second one, with other random starts and twice the effort, moved 5 of 58 random cases' barriers by over 0.1 eV: one down by 0.4 eV (53%), and four up by 8 to 14%. Another learned potential led DFT to a barrier over 0.1 eV lower in 2 of 27 (by 4 to 5%), and to such a deeper minimum in 1 of 28 (by 7% of its binding). Cells about twice as large moved 10 barriers by 0.05 eV on average (1.5% of their mean, but 45% of the smallest), and their binding energies by up to 7%, though the cases that depend most on the k-mesh weren't among them. In 4 cases VASP, on the same structures, differed by up to 0.02 eV in the barrier (at most 8%) and up to 0.13 eV in the binding energy (29% of that one).", "definitions": "A minimum counts if the guest has pulled none of the sheet's atoms from its place, or else only where no other was found. A landing is the lowest such one that an atom dropped from that side relaxed into, which can lie within the sheet, or at which the proposed paths stopped at over 2.2 Å from the middle on that side, if the way from there has the same top. A barrier is the path's top over that landing, so it leaves out the energy to get away again afterwards. The binding energy is the free atom's and the empty sheet's, less that of the deepest minimum that counts, which needn't lie on the path. A height is over the sheet's middle plane, as that lies about the atom. The solid metal is rhombohedral Bi.", "empty_sheet": {"cell": "Mo27Se54", "unstrained_lattice_constant_A": 3.304, "faces_are_alike": true, "widest_straight_channel_radius_to_the_nuclei_A": 1.91, "cell_moment_muB": {"r²SCAN+rVV10": 0.0, "HSE06+rVV10": 0.0, "rev-vdW-DF2": 0.0, "RPBE": 0.0}, "highest_filled_and_lowest_empty_level_from_the_upper_vacuum_eV": {"r²SCAN+rVV10": [-5.58, -4.01], "HSE06+rVV10": [-5.81, -3.87]}}, "free_atom_moment_muB": {"r²SCAN+rVV10": 3.0, "HSE06+rVV10": 3.0, "rev-vdW-DF2": 3.0, "RPBE": 3.0}, "outcome": "In r²SCAN+rVV10 the cell's moment is 3 μB at the upper landing and 1 at the top, so the barrier assumes that the spin changes freely on the way.", "energies": {"barrier_from_above_eV": {"r²SCAN+rVV10": 5.8, "HSE06+rVV10": 5.13, "rev-vdW-DF2": 5.33, "RPBE": 6.0}, "binding_energy_eV": {"r²SCAN+rVV10": 0.33, "HSE06+rVV10": 0.39, "rev-vdW-DF2": 0.39, "RPBE": -0.04}, "top_over_the_free_atom_eV": {"r²SCAN+rVV10": 5.47, "HSE06+rVV10": 4.74, "rev-vdW-DF2": 4.94, "RPBE": 6.04}, "deepest_minimum_over_the_solid_metal_eV": {"r²SCAN+rVV10": 2.22}, "top_over_the_solid_metal_eV": {"r²SCAN+rVV10": 8.01}}, "agreement": {"barrier_from_above": "The 4 functionals span 0.87 eV (15% of r²SCAN+rVV10's value), and agree on the sign.", "binding_energy": "The 4 functionals span 0.43 eV (130% of r²SCAN+rVV10's value), and differ in sign.", "top_over_the_free_atom": "The 4 functionals span 1.30 eV (24% of r²SCAN+rVV10's value), and agree on the sign."}, "rates": {"about": "log₁₀ of the passages a second of an atom at the upper landing, by Arrhenius's law with an assumed, and not calculated, attempt frequency of 10¹³ per second. It leaves out getting away on the far side, and the atom's leaving by easier ways.", "at_100_C": {"r²SCAN+rVV10": -65.3, "HSE06+rVV10": -56.3, "rev-vdW-DF2": -59.0, "RPBE": -68.0, "spread_in_decades": 11.8}, "at_400_C": {"r²SCAN+rVV10": -30.4, "HSE06+rVV10": -25.4, "rev-vdW-DF2": -26.9, "RPBE": -31.9, "spread_in_decades": 6.5}}, "landing_from_above": {"height_A": 4.66, "nearest_neighbours_A": {"Se": [3.56, 3.56, 3.56]}, "guest_hirshfeld_moment_muB": 2.55, "guest_bader_charge_e": 0.12, "largest_move_of_a_sheet_atom_A": 0.01, "cell_moment_muB": {"r²SCAN+rVV10": 3.0, "HSE06+rVV10": 3.0, "rev-vdW-DF2": 3.0, "RPBE": 3.0}, "highest_filled_and_lowest_empty_level_from_the_upper_vacuum_eV": {"r²SCAN+rVV10": [-5.15, -3.96], "HSE06+rVV10": [-5.34, -3.82]}}, "top_of_the_path": {"height_A": 1.39, "nearest_neighbours_A": {"Se": [2.57, 2.68], "Mo": [2.73, 2.94]}, "guest_hirshfeld_moment_muB": 0.14, "guest_bader_charge_e": 0.61, "sheet_bonds_opened": ["Mo–Se from 2.53 to 5.02 Å", "Mo–Se from 2.53 to 3.53 Å"], "sheet_bonds_made": ["Mo–Se from 4.16 to 2.64 Å", "Mo–Se from 4.16 to 2.84 Å"], "largest_move_of_a_sheet_atom_A": 1.49, "cell_moment_muB": {"r²SCAN+rVV10": 1.0, "HSE06+rVV10": 1.0, "rev-vdW-DF2": 1.0, "RPBE": 1.0}, "highest_filled_and_lowest_empty_level_from_the_upper_vacuum_eV": {"r²SCAN+rVV10": [-4.74, -4.55], "HSE06+rVV10": [-5.04, -4.42]}, "energy_of_bending_the_sheet_alone_eV": 7.24}, "path": {"about": "From above to below, in r²SCAN+rVV10, without the finer mesh. Energies count from the landing from above, and the images' include the smearing's entropy.", "steps": [{"minimum_eV": 0.0, "height_A": 4.66, "nearest_neighbours_A": {"Se": [3.56, 3.56, 3.56]}}, {"hop": "climbed", "top_eV": 5.78, "images_height_A": [4.65, 4.75, 3.97, 2.99, 2.32, 1.39, 0.71, 0.24, -0.0], "images_eV": [0.0, 0.03, 0.88, 2.02, 3.76, 5.78, 5.28, 4.69, 4.57], "images_cell_moment_muB": [3.0, 3.0, 3.0, 1.0, 1.0, 1.0, 1.0, 1.0, 1.0]}, {"minimum_eV": 4.57, "height_A": -0.0, "nearest_neighbours_A": {"Mo": [2.58, 2.74, 2.75], "Se": [2.61, 2.61]}}, {"hop": "a copy of another by symmetry", "top_eV": 5.78, "images_height_A": [0.0, -0.24, -0.71, -1.39, -2.32, -2.99, -3.97, -4.75, -4.65], "images_eV": [4.57, 4.69, 5.28, 5.78, 3.76, 2.02, 0.88, 0.03, 0.0], "images_cell_moment_muB": [1.0, 1.0, 1.0, 1.0, 1.0, 1.0, 3.0, 3.0, 3.0]}, {"minimum_eV": 0.0, "height_A": -4.66, "nearest_neighbours_A": {"Se": [3.56, 3.56, 3.56]}}], "higher_paths_tops_eV": [6.95]}, "structures": {"about": "Cartesian positions in Å, from r²SCAN+rVV10, of the guest and of 24 of the sheet's atoms about its way.", "cell": [[14.866, 8.583, 0.0], [-14.866, 8.583, 0.0], [0.0, 0.0, 17.0]], "empty": ["Mo 4.96 -0.95 0.00", "Mo 3.30 1.91 0.00", "Se 4.96 0.95 1.66", "Se 4.96 0.95 -1.66", "Mo 0.00 1.91 0.00", "Se 1.65 0.95 1.66", "Se 1.65 0.95 -1.66", "Se 0.00 3.81 1.66", "Se 0.00 3.81 -1.66", "Mo 0.00 -3.81 0.00", "Se 1.65 -4.77 1.66", "Se 1.65 -4.77 -1.66", "Mo -1.65 -0.95 0.00", "Se 0.00 -1.91 1.66", "Se 0.00 -1.91 -1.66", "Mo 3.30 -3.81 0.00", "Mo 1.65 -0.95 0.00", "Se 3.30 -1.91 1.66", "Se 3.30 -1.91 -1.66", "Se -3.30 -1.91 1.66", "Se -3.30 -1.91 -1.66", "Mo -3.30 1.91 0.00", "Se -1.65 0.95 1.66", "Se -1.65 0.95 -1.66"], "landing_from_above": ["Bi 0.00 0.00 4.66", "Mo 4.95 -0.95 0.00", "Mo 3.31 1.91 -0.01", "Se 4.96 0.96 1.66", "Se 4.96 0.95 -1.66", "Mo 0.00 1.91 0.01", "Se 1.66 0.96 1.66", "Se 1.65 0.95 -1.66", "Se 0.00 3.82 1.66", "Se 0.00 3.81 -1.65", "Mo 0.00 -3.82 0.00", "Se 1.65 -4.77 1.66", "Se 1.65 -4.77 -1.66", "Mo -1.65 -0.95 0.01", "Se 0.00 -1.91 1.66", "Se 0.00 -1.91 -1.65", "Mo 3.30 -3.81 0.00", "Mo 1.65 -0.95 0.01", "Se 3.30 -1.91 1.66", "Se 3.30 -1.91 -1.65", "Se -3.30 -1.91 1.66", "Se -3.30 -1.91 -1.65", "Mo -3.31 1.91 -0.01", "Se -1.66 0.96 1.66", "Se -1.65 0.95 -1.66"], "top_of_the_path": ["Bi 0.76 -0.76 1.72", "Mo 5.27 -1.19 -0.05", "Mo 3.33 2.32 -0.06", "Se 4.91 0.89 1.52", "Se 4.85 0.87 -1.65", "Mo -0.04 2.08 0.23", "Se 1.88 1.66 1.93", "Se 1.57 1.10 -1.48", "Se -0.01 4.07 1.72", "Se -0.02 3.80 -1.60", "Mo -0.17 -4.04 0.27", "Se 1.70 -4.85 1.75", "Se 1.56 -4.68 -1.53", "Mo -1.85 -1.06 0.41", "Se -0.84 -2.66 2.40", "Se 0.05 -1.92 -0.96", "Mo 3.36 -3.90 0.07", "Mo 2.93 -0.20 0.16", "Se 3.65 -2.05 1.78", "Se 3.37 -1.96 -1.58", "Se -3.66 -2.04 1.81", "Se -3.23 -1.92 -1.51", "Mo -3.32 1.89 0.11", "Se -1.77 1.05 1.92", "Se -1.59 0.83 -1.34"]}, "run_times": ["relaxation with r²SCAN+rVV10 in our DFT code (3 atoms): 7 s on 8 vCPUs (AMD EPYC).", "starting structures, relaxed by the learned potential PET-MAD-S 1.6 (81 atoms): 41 s on 4 vCPUs (AMD EPYC).", "r²SCAN+rVV10 relaxations in our DFT code, with searches for lower electronic states, 10 runs (81 to 82 atoms): 140 to 1,263 s each on 16 vCPUs (AMD EPYC, Intel Xeon).", "a search for resting places and paths, by the learned potential PET-MAD-S 1.6 (82 atoms): 1,376 s on 8 vCPUs (AMD EPYC).", "r²SCAN+rVV10 climbing elastic band in our DFT code, with a search for lower electronic states at its top, 3 runs (82 atoms): 4,356 to 5,633 s each on 16 vCPUs (AMD EPYC).", "single points in our DFT code, with searches for lower electronic states, by r²SCAN+rVV10, rev-vdW-DF2, RPBE, 5 runs (1 to 82 atoms): 51 to 1,497 s each on 16 vCPUs (AMD EPYC, Intel Xeon 6975P-C).", "HSE06+rVV10 single point in our DFT code, started from r²SCAN+rVV10's, with searches for lower electronic states, 3 runs (1 to 82 atoms): 17 to 123 s each on one H200.", "single points in our DFT code, with searches for lower electronic states, by r²SCAN+rVV10 (81 atoms): 289 s on 16 vCPUs (AMD EPYC).", "HSE06+rVV10 single point in our DFT code, started from r²SCAN+rVV10's, with searches for lower electronic states (81 atoms): 45 s on one H100.", "r²SCAN+rVV10 relaxation of the solid metal in our DFT code (2 atoms): 22 s on 8 vCPUs (AMD EPYC)."]}